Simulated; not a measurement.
{"formula": "MgAlF5", "space_group": "Immm", "property": "effective masses", "method": {"name": "r²SCAN without spin–orbit coupling or phonons, as the bare bands' conductivity masses, averaged over each edge's carriers at 300 K", "program": "The DFT code and BoltzTraP2 26.3.1", "known_error": "We have no test on bands as narrow as its holes', whose masses depend strongly on the functional, and whose real carriers often hop as small polarons, while in our tests the electrons' masses of 12 semiconductors were 8% off HSE06's."}, "notes": ["A carrier's mass is the harmonic mean over directions.", "The distance to the next band is the least at one k-point, among the states within 0.1 eV of the edge.", "The remaining notes are on the crystal's structure and ground state.", "The gap of a halide in r²SCAN is typically 25 to 35% too narrow, by our tests."], "caution": "The crystal's structure or ground state is in some doubt; see the notes after the results.", "values": {"electron_mass_mₑ": 0.56, "electron_masses_by_direction_mₑ": {"along a": 0.54, "along b": 0.56, "along c": 0.6}, "electron_density_of_states_mass_mₑ": 0.56, "effective_density_of_conduction_states_at_300_K_per_cm3": 1.1e+19, "conduction_bottom_at": "Γ", "distance_to_the_next_conduction_band_eV": 4.64, "hole_mass_mₑ": 3.4, "hole_masses_by_direction_mₑ": {"along c": 2.4, "along b": 3.1, "along a": 7.6}, "hole_density_of_states_mass_mₑ": 3.9, "effective_density_of_valence_states_at_300_K_per_cm3": 1.9e+20, "valence_top_at": "Γ", "distance_to_the_next_valence_band_eV": 0.31}, "structure": {"cell": {"a": 3.515, "b": 6.126, "c": 7.347}, "sites": [["Mg", "2a", 0, 0, 0], ["Al", "2c", 0.5, 0.5, 0], ["F", "2d", 0.5, 0, 0.5], ["F", "4h", 0, 0.2979, 0.5], ["F", "4i", 0, 0, 0.2575]], "relaxed_in": "r²SCAN", "starting_structure": "a calculated one, made by putting other elements into a structure from the Materials Project or the Crystallography Open Database and relaxing it with the learned potential PET-OMat"}, "ground_state": {"method": "r²SCAN", "program": "dft", "energy_above_hull_meV_per_atom": 46, "magnetic_order": "none"}, "notes_on_the_results": {"notes": ["The remaining notes are on the crystal's structure and ground state.", "Another structure of this formula, one built by analogy in space group C2/c, lies 9 meV per atom below the crystal."]}, "run_times": {"this_property": ["r²SCAN single point with band energies, 5 runs (7 atoms, 144 k-points): from 7 s (bands at 83 k-points) to 14 s (bands at 320 k-points) on 4 vCPUs (AMD EPYC), summing to 50 s.", "BoltzTraP2, band interpolation and Boltzmann transport (7 atoms, 3 bands, 458 irreducible k-points): 10 s on 4 vCPUs (AMD EPYC).", "Together these used 4.0 vCPU-minutes."]}}